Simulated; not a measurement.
{"formula": "ThO2", "space_group": "Fm-3m", "property": "phonon spectrum", "method": {"name": "harmonic phonons by finite displacements in r²SCAN", "program": "The DFT code for the forces and phonopy 4.13 for the interpolation, with our own scripts for the force constants and sums", "known_error": "In our tests of r²SCAN on insulators without moments, the highest optical frequency at Γ, without any longitudinal shift, was typically 1.3% from the measured one (91 crystals) and the entropy at 298 K 1.2% (62), with nine in ten within about 6 and 4%, but one soft polar mode was 30% too low."}, "notes": ["The force constants are from frozen waves at 16 distinct wavevectors, on a superlattice that is at least 23 Å across.", "The LO–TO splitting is from Born charges and ε∞ found by perturbation theory with r²SCAN.", "The optical frequencies at Γ are without the shift of the longitudinal modes.", "The sums over the modes are given whether or not the crystal survives to each temperature, and leave out anharmonicity and thermal expansion.", "An instability between the calculated wavevectors could be missed, as could a weak one to a uniform strain.", "The Debye temperature is that of a Debye spectrum with the same mean frequency, and can lie far from the usual one, which rests on the sound waves.", "The dispersion's lines are in the reciprocal axes of the conventional cell, and run from Γ up to the wave that doubles the primitive cell. A point with * is interpolated, which is least sure for the lowest branches, and can make a real mode imaginary. At ζ = 0 the longitudinal modes have their shift for that direction.", "The vibrations are calculated without spin–orbit coupling, which can shift them with such heavy atoms.", "The remaining notes are on the crystal's structure and ground state.", "The gap in r²SCAN is typically 20 to 30% too narrow, by our tests."], "structure": {"cell": {"a": 5.602}, "sites": [["Th", "4a", 0, 0, 0], ["O", "8c", 0.25, 0.25, 0.25]], "relaxed_in": "r²SCAN", "starting_structure": "a measured one from the Crystallography Open Database"}, "values": {"has_imaginary_modes": false, "highest_frequency_cm-1": 593, "optical_frequencies_at_gamma_cm-1": [270, 270, 270, 450, 450, 450], "highest_longitudinal_frequency_at_gamma_cm-1": 576, "frequencies_at_zone_boundary_cm-1": {"L": [95, 95, 174, 342, 342, 393, 393, 412, 539], "X": [112, 112, 183, 219, 262, 262, 440, 440, 593]}, "dispersion_cm-1": {"(ζ, 0, 0)": {"ζ = 0": [0, 0, 0, 270, 270, 450, 450, 450, 576], "ζ = 1/4*": [40, 40, 88, 267, 267, 427, 450, 450, 578], "ζ = 1/2*": [77, 77, 159, 259, 259, 356, 448, 448, 584], "ζ = 3/4*": [103, 103, 204, 251, 261, 261, 442, 442, 590], "ζ = 1": [112, 112, 183, 219, 262, 262, 440, 440, 593]}, "(ζ, ζ, 0)": {"ζ = 0": [0, 0, 0, 270, 270, 450, 450, 450, 576], "ζ = 1/4*": [59, 65, 109, 264, 299, 424, 430, 452, 568], "ζ = 1/2*": [95, 122, 163, 243, 357, 365, 374, 457, 562], "ζ = 3/4*": [108, 144, 179, 212, 292, 301, 420, 450, 579], "ζ = 1": [112, 112, 183, 219, 262, 262, 440, 440, 593]}, "(ζ, ζ, ζ)": {"ζ = 0": [0, 0, 0, 270, 270, 450, 450, 450, 576], "ζ = 1/8*": [41, 41, 69, 277, 277, 444, 445, 445, 571], "ζ = 1/4*": [72, 72, 127, 295, 295, 424, 431, 431, 562], "ζ = 3/8*": [89, 89, 163, 325, 325, 408, 408, 416, 545], "ζ = 1/2": [95, 95, 174, 342, 342, 393, 393, 412, 539]}}, "density_of_states": {"bin_width_cm-1": 40, "percent_of_modes": [0, 3, 15, 7, 8, 3, 11, 8, 7, 7, 9, 11, 0, 2, 9]}, "mean_frequency_cm-1": 301, "mean_frequency_by_element_cm-1": {"Th": 134, "O": 385}, "debye_temperature_of_the_mean_frequency_K": 578, "widest_gap_cm-1": 73, "branch_groups": [{"branches": 8, "range_cm-1": [0, 466], "kinetic_energy_percent": {"O": 63, "Th": 37}}, {"branches": 1, "range_cm-1": [539, 593], "kinetic_energy_percent": {"O": 97}}], "zero_point_energy_meV_per_atom": 56.0, "vibrational_free_energy_meV_per_atom": {"50 K": 56, "100 K": 54, "200 K": 43, "298 K": 24, "600 K": -72, "1000 K": -256}, "vibrational_entropy_J_per_K_mol_atoms": {"50 K": 1.6, "100 K": 5.8, "200 K": 14.7, "298 K": 22.2, "600 K": 37.8, "1000 K": 50.2}, "isochoric_heat_capacity_J_per_K_mol_atoms": {"50 K": 3.6, "100 K": 9.1, "200 K": 16.9, "298 K": 20.5, "600 K": 23.7, "1000 K": 24.5}, "isochoric_specific_heat_at_298_K_J_per_g_K": 0.232, "mean_on_site_force_constant_N_per_m": {"Th": 299, "O": 151}, "rms_displacement_along_one_axis_at_298_K_Å": {"Th": 0.054, "O": 0.074}, "rms_displacement_along_one_axis_at_0_K_Å": {"Th": 0.025, "O": 0.055}}, "measured": ["The measured heat capacity is 20.6 J/(K·mol of atoms), at 298.15 K (quoted by the CRC Handbook of Chemistry and Physics, 2000).", "The measured standard entropy is 21.73 J/(K·mol of atoms), at 298.15 K (quoted by the CRC Handbook of Chemistry and Physics, 2000).", "The measured highest Raman-active phonon that isn't an LO mode is 466 cm⁻¹, by Raman spectroscopy, on a single crystal (Pek et al., arXiv:2412.12329, 2024).", "A measured heat capacity is at constant pressure, and so tends to lie above one at constant volume. It also includes any share of the spins and of the conduction electrons.", "A measured entropy includes any share of the spins and of the conduction electrons, and what expansion adds, which a value at a fixed volume leaves out.", "A measured frequency includes anharmonicity, which a harmonic one leaves out, and a mode that the measurement doesn't see can lie higher.", "Measured: Debye temperature 415 K (low-temperature limit).", "Measured: Debye temperature 417 K (single crystal, 77 K, from elastic constants).", "Measured: Debye temperature 393 K (overall characteristic temperature, neutron diffraction).", "Measured: heat capacity 62.1 J/(mol K) (fcc, 298 K).", "Measured: heat capacity 61.76 J/(mol K), or 20.59 J/(K·mol of atoms) (298 K).", "Measured: heat capacity 61.76 J/(mol K) (298 K).", "Measured: standard entropy 15.59 cal/(mol K) (face-centered cubic, 298 K).", "Measured: standard entropy 65.2 J/(mol K) (thorianite).", "Measured: zone-centre LO phonon 568 cm⁻¹ (fluorite)."], "ground_state": {"method": "r²SCAN", "program": "dft", "energy_above_hull_meV_per_atom": 0, "magnetic_order": "none"}, "notes_on_the_results": {"notes": ["The zone's boundary is listed only where a wave doubles the cell. The softest mode there has 99% of its kinetic energy on Th, and moves the atoms mostly across the wavevector. Th moves furthest."]}, "run_times": {"this_property": ["r²SCAN single point, 41 runs: from 5 s (3 atoms, 6×6×6 k-mesh) to 25 s (18 atoms, 36 k-points) on 4 vCPUs (AMD EPYC), summing to 12 min.", "r²SCAN DFPT permittivity and Born charges with their ground state (3 atoms, 6×6×6 k-mesh, further k-points of its own for the field's response): 8 s on 4 vCPUs (Intel Xeon).", "phonopy, phonon spectrum and thermal properties from given force constants (3 atoms): 3 s on 4 vCPUs (AMD EPYC).", "phonopy, phonon density of states from given force constants (3 atoms): 9 s on 4 vCPUs (AMD EPYC).", "phonopy, phonon dispersion from given force constants (3 atoms): 4 s on 4 vCPUs (AMD EPYC).", "Together these used 48 vCPU-minutes."]}}